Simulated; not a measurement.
{"formula": "Sr3La(CN2)2F5", "space_group": "Cm", "property": "lattice thermal conductivity", "of": {"temperature_K": 300}, "method": {"name": "the phonons' Boltzmann equation with three-phonon, four-phonon and isotope scattering, and wave-like tunnelling between branches, on forces from r²SCAN", "program": "The DFT code, phono3py 4.13 and FourPhonon 1.3, with our own scripts for the force constants", "known_error": "In our tests near 300 K, some in PBEsol, crystals that were too anharmonic for this method or had imaginary modes came out at 0.3 to 4 times the measured value."}, "notes": ["The crystal is taken as perfectly ordered, and any mixing of its elements on one kind of site, as in a solid solution, would usually lower the conductivity, and greatly if their masses differ widely.", "An element's sites are numbered in the order in which the structure lists them.", "Wavevectors q are in the reciprocal axes of the conventional cell. After ≡ comes the shortest equivalent one.", "The remaining notes are on the crystal's structure and ground state.", "The gap in r²SCAN is typically 20 to 30% too narrow, by our tests."], "caution": "Some of these results are doubtful; see the notes after them.", "structure": {"cell": {"a": 6.573, "b": 11.541, "c": 6.548, "beta": 119.81}, "sites": [["Sr", "2a", 0, 0, 0], ["Sr", "4b", 0.1735, 0.3418, 0.3314], ["La", "2a", 0.3319, 0, 0.6646], ["C", "4b", 0.1861, 0.2486, 0.8235], ["N", "4b", 0.1132, 0.3363, 0.7015], ["N", "4b", 0.2604, 0.1604, 0.9427], ["F", "2a", 0.4129, 0, 0.3367], ["F", "2a", 0.6592, 0, 0.0682], ["F", "2a", 0.924, 0, 0.5884], ["F", "4b", 0.061, 0.1383, 0.336]], "relaxed_in": "r²SCAN", "starting_structure": "a calculated one from the Materials Project"}, "values": {"conductivity_W_per_m_K": null}, "ground_state": {"method": "r²SCAN", "program": "dft", "energy_above_hull_meV_per_atom": 0, "magnetic_order": "none"}, "notes_on_the_results": {"notes": ["The conductivity isn't settled, since the calculation gives its phonons a mean width of 8.6% of their frequencies, which is too wide for the method, whose limit is 8%. That width may be the method's error, since the crystal has stiff bonds, with phonons up to 2124 cm⁻¹, and where such bonds swing, as in a molecular ion, this method can overstate four-phonon scattering. Without four-phonon scattering, whose calculated rates are unsure once they are so high, the mean width would be 3.8%. The fitted force constants give no imaginary phonon.", "The solution itself came to 1.15 W/(m K), as a mean over directions. That and the figures below may be far off, and count as no values. In our tests, crystals that were too anharmonic mostly came out at 0.4 to 0.9 times their measured conductivities, but CuI at 4 times. The force constants were fitted to the forces in 142 randomly displaced supercells, with Born charges found by perturbation theory with r²SCAN.", "By direction, the solution came to 1.21 W/(m K) along a, 1.05 along b and 1.27 along c, and its principal values are 1.05, 1.11 and 1.29. The lowest lies along b.", "The heat capacity is 2.28 MJ/(m³ K). In displacements as large as classical thermal motion's, the cubic forces are 17% of the harmonic ones. The strongest bonds set that figure, which says little of a loosely held atom. Over all the modes, most of which carry little heat, the phonons' widths are on average 8.6% of their frequencies, and would be 3.8% without four-phonon scattering. Four-phonon collisions make 47% of the scattering of those that carry the heat.", "Half of the heat is carried by phonons below 44 cm⁻¹, and nine tenths below 177, in a spectrum that reaches 2124 and whose widest gap runs from 1315 to 2033. Half is carried by free paths of over 9.7 nm, in modes that hold 0.45% of the heat capacity. Half is carried by phonons that are faster than 2.6 km/s, and half by those that live longer than 3.3 ps. These medians follow whichever modes still carry the heat, so more scattering can raise them.", "By frequency, in steps of 50 cm⁻¹ from zero, the shares of the heat are 54, 24, 8, 6, 3 and 3%, with 3% above 300. By branch, counted from the lowest at each wavevector, the first 6 carry 18, 30, 27, 1, 1 and 1%, and the other 39 together 21%.", "These are the 8 modes with the largest shares of the heat on this mesh of 490 wavevectors, each with its number of equivalent wavevectors, its frequency, speed and lifetime, and their joint share: branch 3 at q = (1/7, 0, −1/7), ×2, 44 cm⁻¹, 5.1 km/s, 6.7 ps, 4.1%; branch 3 at q = (0, 0, 1/7), ×2, 44 cm⁻¹, 5.0 km/s, 6.7 ps, 4.1%; branch 3 at q = (0, 1/5, 0), ×2, 32 cm⁻¹, 5.4 km/s, 8.2 ps, 3.9%; branch 3 at q = (1/7, 1/5, −1/7), ×4, 51 cm⁻¹, 4.6 km/s, 3.6 ps, 2.9%; branch 2 at q = (0, 1/5, 1/7), ×4, 27 cm⁻¹, 2.6 km/s, 11 ps, 2.9%; branch 3 at q = (1/7, 0, 0), ×2, 44 cm⁻¹, 5.2 km/s, 4.2 ps, 2.7%; branch 1 at q = (1/7, 1/5, −1/7), ×4, 28 cm⁻¹, 2.7 km/s, 9.2 ps, 2.5%; branch 2 at q = (1/7, 1/5, 0), ×4, 30 cm⁻¹, 2.9 km/s, 7.4 ps, 2.3%. The modes nearest Γ also stand for the longer waves that the mesh misses, so their shares, and those of the lowest frequencies, depend on the mesh. The four-phonon rates are sampled at random, so the lifetime and share of a mode that is scattered mostly that way can be far off.", "It would be 62% higher without four-phonon scattering, the same with one isotope of each element, and the same by relaxation times, which treat every collision as resisting the flow. Tunnelling between modes gives 43% of it, or 0.50 W/(m K), which is left out of the shares of the heat above. Our own correction for the longest sound waves, which phono3py's mesh samples poorly, gives 10% of the conductivity. In grains of 100 nm, whose walls scatter every phonon, it is 1.06 W/(m K), or 92% as much. That includes 0.50 W/(m K) of tunnelling, which was calculated again with the walls' scattering added to the modes' widths. Of the heat in those grains, tunnelling aside, half is carried below 51 cm⁻¹ and nine tenths below 194, and the lowest three branches carry 71%. With tunnelling, the conductivity within such a grain is 1.11 W/(m K) along a, 0.98 along b and 1.16 along c. Tunnelling isn't calculated again for the mean values without four-phonon scattering and with one isotope of each element, but is held at 0.50 W/(m K).", "By the fitted force constants, the lowest optical mode at Γ is 93 cm⁻¹, with 44% of its kinetic energy on Sr (36% on Sr2), 34% on N (29% on N1) and 14% on La; and the lowest mode of the waves that double the cell, at the zone-boundary point q = (1, 0, 0) ≡ (0, 1, 0), is 48 cm⁻¹, with 40% of its kinetic energy on Sr (27% on Sr2 and 13% on Sr1), 28% on La, 17% on N (13% on N1) and 15% on F. A mode can be low because its atoms are heavy, so these shares needn't show which atom is held most loosely.", "At 300 K its phonons are strongly damped. Heat then also shifts their frequencies, which is left out, and can change the value by a third or more. The widths and the four-phonon share may be too high, and the conductivity too low, since the crystal has stiff bonds, with phonons up to 2124 cm⁻¹, and where such bonds swing, as in a molecular ion, this method can overstate four-phonon scattering.", "A separate calculation of its harmonic spectrum, by frozen waves, found no imaginary mode at its own wavevectors."]}, "run_times": {"this_property": ["Drawing of randomly displaced supercells: 2 s on 4 vCPUs (AMD EPYC).", "r²SCAN single point, 78 runs: from 6 s (75 atoms, 4 k-points) to 19 s (75 atoms, 9 k-points) on 16 vCPUs (AMD EPYC), summing to 15 min.", "r²SCAN single point, 68 runs: from 14 s (45 atoms, 4 k-points) to 32 s (45 atoms, 2×2×2 k-mesh) on 4 vCPUs (AMD EPYC), summing to 27 min.", "r²SCAN DFPT permittivity and Born charges with their ground state (15 atoms, 48 k-points, further k-points of its own for the field's response): 15 s on 16 vCPUs (AMD EPYC).", "phono3py and FourPhonon, phonon Boltzmann transport with three-phonon scattering and randomly sampled four-phonon processes, after a fit of force constants to given forces (15 atoms, 490 three-phonon q-points): 13 min on 16 vCPUs (AMD EPYC).", "Together these used 9.4 vCPU-hours."]}}